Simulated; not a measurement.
{"formula": "CaZn3", "space_group": "R-3m", "property": "orbital make-up of the electronic states", "method": {"name": "r²SCAN, with Löwdin's projections of the states", "program": "our DFT code", "known_error": "In our tests on 61 crystals, our DFT code and VASP agreed within 0.05 eV on a centre and 1 point on a share nine times in ten, but another choice of orbitals often changes a share by 10 to 60% of itself, and typically moves a centre by 0.1 eV, or by 0.3 for an early metal's d and 0.7 for a metal's p."}, "notes": ["Our DFT code projects the states on free atoms' orbitals, made orthogonal by Löwdin's method, and our own script averages over energy, so counts and shares are approximate.", "A shell's centre is the mean energy of the middle 80% of its filled states, over all its element's atoms, and its marks are the means around their 10% and 90% points. Its count includes its share of the bonds, so a formally empty shell has one too.", "In our tests against measurement (in arXiv:1505.05245 and arXiv:2007.11150), r²SCAN put the d states of Zn and Cd 1.6 to 3.2 eV too high.", "Energies are from the Fermi level, and states are counted down to −17 eV. A shell may have gaps between its marks, so its centre is a mean and needn't be a level. Weight in a distant band can pull a mark far out, and the centre too.", "Densities of states are of both spins, and are converged to about 5%, except beside narrow peaks and in dips. Those at the Fermi level are averaged over about 0.1 eV, so beside a steep edge they take in its tail.", "The empty d shell of Ca is projected on for the shares, and not for the counts.", "The d shell of Ca is wide enough to take in part of the neighbours' states, so its weight at the Fermi level can be too high."], "caution": "Some of these results are doubtful; see the notes after them.", "values": {"filled_shells": {"Zn 3d": {"electrons_per_atom": 10.0, "centre_eV": -7.49, "lower_mark_eV": -8.0, "upper_mark_eV": -7.0}}, "states_at_the_fermi_level_per_eV_per_atom": 0.39, "mean_states_per_eV_per_atom_in_ranges_from_the_fermi_level": {"−1.5 to 0 eV": 0.4, "−0.3 to 0 eV": 0.37, "0 to 0.3 eV": 0.36, "0 to 1.5 eV": 0.37}, "shares_at_the_fermi_level_percent": {"Ca 3d": 37, "Zn 3d": 1, "the rest": 62}, "states_at_the_fermi_level_per_eV_per_atom_of_its_element": {"Ca 3d": 0.57, "Zn 3d": 0.007}}, "structure": {"cell": {"a": 5.447, "c": 25.624}, "sites": [["Ca", "3a", 0, 0, 0], ["Ca", "6c", 0, 0, 0.143], ["Zn", "3b", 0, 0, 0.5], ["Zn", "6c", 0, 0, 0.3344], ["Zn", "18h", 0.1645, 0.8355, 0.2517]], "relaxed_in": "r²SCAN", "starting_structure": "a calculated one from the Alexandria database"}, "ground_state": {"method": "r²SCAN", "program": "our DFT code", "energy_above_hull_meV_per_atom": 11, "magnetic_order": "none"}, "notes_on_the_results": {"notes": ["Within 1.5 eV of the Fermi level the density of states, per eV and atom and averaged over about 0.1 eV, is highest (0.49) at −0.75 eV. Within 1.5 eV of the Fermi level it is lowest (0.33) at −1.25 eV.", "The rest of the states lies in shells that aren't named, such as most elements' outer s, or in no orbital, as between the atoms. At the Fermi level it is so large that the named shells are a poor description. Most metals' empty p shells aren't projected on, so their neighbours' counts and shares take in part of that weight."]}, "run_times": {"this_property": ["Our DFT code, r²SCAN single point with density of states, 2 runs (12 atoms, 8×8×8 k-mesh, 14×14×14 k-mesh for the density of states): 22 to 37 s each on 16 vCPUs (AMD EPYC).", "Of these, the runs added for the analysis of the shells (methods run: r²SCAN) used 9.9 vCPU-minutes.", "Of these, the runs added for the analysis of the Fermi level (methods run: r²SCAN) used 5.9 vCPU-minutes.", "A calculation may also rest on runs that weren't added for it."]}}